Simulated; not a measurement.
{"formula": "Ca2SnTe3", "space_group": "Immm", "property": "lattice thermal conductivity", "of": {"temperature_K": 300}, "method": {"name": "the phonons' Boltzmann equation with three-phonon, four-phonon and isotope scattering, and wave-like tunnelling between branches, on forces from r²SCAN+rVV10", "program": "The DFT code, phono3py 4.13 and FourPhonon 1.3, with our own scripts for the force constants", "known_error": "In our test of r²SCAN near 300 K on 44 crystals that are bonded in three dimensions, it lay typically 13% above single crystals' measured values and 50% above polycrystals', and one in ten was off by a factor of 2."}, "notes": ["The crystal is taken as perfectly ordered, and any mixing of its elements on one kind of site, as in a solid solution, would usually lower the conductivity, and greatly if their masses differ widely.", "The conductivity is a mean over directions, for the perfect lattice as it is at 0 K, whether or not that survives to this temperature.", "The force constants were fitted to the forces in 156 randomly displaced supercells, with Born charges found by perturbation theory with r²SCAN.", "The strongest bonds set the cubic forces' share, which says little of a loosely held atom.", "The carriers' medians are weighted by the heat that each mode carries, and that of the free path needn't be the product of the other two. These medians follow whichever modes still carry the heat, so more scattering can raise them.", "Branches are counted from the lowest at each wavevector.", "The phonons' mesh has 2,210 wavevectors, and a listed mode's share of the heat is that of all its equivalent wavevectors together. The modes nearest Γ also stand for the longer waves that the mesh misses, so their shares, and those of the lowest frequencies, depend on the mesh. The four-phonon rates are sampled at random, so the lifetime and share of a mode that is scattered mostly that way can be far off.", "Tunnelling between branches is in the conductivity, and is left out of the shares of the heat and of the medians.", "An element's sites are numbered in the order in which the structure lists them.", "Wavevectors q are in the reciprocal axes of the conventional cell.", "The values leave out spin–orbit coupling.", "The remaining notes are on the crystal's structure and ground state.", "The gap in r²SCAN+rVV10 is typically 20 to 30% too narrow, by our tests."], "structure": {"cell": {"a": 4.493, "b": 6.347, "c": 13.545}, "sites": [["Ca", "4i", 0, 0, 0.3342], ["Sn", "2a", 0, 0, 0], ["Te", "2d", 0.5, 0, 0.5], ["Te", "4j", 0.5, 0, 0.1673]], "relaxed_in": "r²SCAN+rVV10", "starting_structure": "a calculated one from the Alexandria database"}, "values": {"conductivity_W_per_m_K": 2.7, "conductivity_by_axis_W_per_m_K": {"a": 2.2, "b": 3.8, "c": 2.0}, "isotopically_pure_conductivity_W_per_m_K": 2.7, "conductivity_in_100_nm_grains_W_per_m_K": 2.1, "conductivity_by_axis_within_one_100_nm_grain_W_per_m_K": {"a": 1.8, "b": 3.2, "c": 1.5}, "frequency_below_which_heat_is_carried_in_100_nm_grains_cm-1": {"50%": 57, "90%": 91}, "percent_of_heat_by_the_lowest_three_branches_in_100_nm_grains": 51, "lattice_thermal_diffusivity_mm2_per_s": 2.1, "isochoric_heat_capacity_MJ_per_m3_K": 1.25, "heat_carriers": {"median_free_path_nm": 13, "median_speed_km_per_s": 1.7, "median_lifetime_ps": 6.6, "percent_of_heat_capacity_that_carries_half_the_heat": 4.6}, "frequency_below_which_heat_is_carried_cm-1": {"50%": 50, "90%": 87}, "percent_of_heat_by_frequency_cm-1": {"0 to 20": 16, "20 to 40": 23, "40 to 60": 24, "60 to 80": 22, "80 to 100": 11, "100 to 120": 2, "over 120": 3}, "percent_of_heat_by_branch": {"1": 31, "2": 19, "3": 10, "4": 7, "5": 6, "6": 5, "7 to 18": 21}, "modes_that_carry_the_most_heat": [{"branch": 1, "at": "q = (1/17, 1/13, 1/5)", "equivalent_wavevectors": 8, "frequency_cm-1": 14, "speed_km_per_s": 1.8, "lifetime_ps": 120, "percent_of_heat": 2.1}, {"branch": 2, "at": "q = (0, 1/13, 0)", "equivalent_wavevectors": 2, "frequency_cm-1": 7, "speed_km_per_s": 1.8, "lifetime_ps": 400, "percent_of_heat": 1.8}, {"branch": 2, "at": "q = (1/17, 0, 1/5)", "equivalent_wavevectors": 4, "frequency_cm-1": 12, "speed_km_per_s": 1.9, "lifetime_ps": 180, "percent_of_heat": 1.8}, {"branch": 1, "at": "q = (1/17, 0, 0)", "equivalent_wavevectors": 2, "frequency_cm-1": 8, "speed_km_per_s": 1.8, "lifetime_ps": 350, "percent_of_heat": 1.7}, {"branch": 1, "at": "q = (0, 1/13, 0)", "equivalent_wavevectors": 2, "frequency_cm-1": 7, "speed_km_per_s": 1.8, "lifetime_ps": 330, "percent_of_heat": 1.4}, {"branch": 1, "at": "q = (1/17, 0, 1/5)", "equivalent_wavevectors": 4, "frequency_cm-1": 12, "speed_km_per_s": 1.7, "lifetime_ps": 120, "percent_of_heat": 1.0}, {"branch": 1, "at": "q = (1/17, 2/13, 1/5)", "equivalent_wavevectors": 8, "frequency_cm-1": 19, "speed_km_per_s": 1.7, "lifetime_ps": 70, "percent_of_heat": 0.9}, {"branch": 1, "at": "q = (0, 0, 1/5)", "equivalent_wavevectors": 2, "frequency_cm-1": 9, "speed_km_per_s": 1.8, "lifetime_ps": 130, "percent_of_heat": 0.8}], "heat_capacity_weighted_anharmonic_linewidth_percent_of_frequency": 3.3, "that_linewidth_without_four_phonon_scattering_percent": 1.9, "cubic_forces_at_classical_thermal_displacements_percent_of_harmonic": 23, "four_phonon_percent_of_heat_carrying_phonons_scattering": 24, "tunnelling_percent_of_conductivity": 8}, "ground_state": {"method": "r²SCAN+rVV10", "program": "dft", "energy_above_hull_meV_per_atom": 27, "magnetic_order": "none"}, "notes_on_the_results": {"notes": ["The conductivity would be 64% higher without four-phonon scattering, and 6% lower in the relaxation-time approximation. The rise without four-phonon scattering is more than those collisions' share suggests, partly since it rests on modes with little other scattering, which are sampled coarsely.", "Our own correction for the longest sound waves, which phono3py's mesh samples poorly, gives 5% of the conductivity.", "The grains' walls are taken to scatter every phonon. The conductivity in grains includes 0.22 W/(m K) of tunnelling, which was calculated again with the walls' scattering added to the modes' widths. The values by axis within one grain include tunnelling.", "Tunnelling isn't calculated again for the mean values without four-phonon scattering and with one isotope of each element, but is held at 0.22 W/(m K).", "By the fitted force constants, the lowest optical mode at Γ is 37 cm⁻¹, moving the atoms mostly along b, with 61% of its kinetic energy on Sn and 39% on Te (39% on Te1); and the lowest mode of the waves that double the cell, at the zone-boundary point q = (0, 0, 1), is 38 cm⁻¹, moving the atoms mostly along b, with 59% of its kinetic energy on Te (48% on Te1 and 11% on Te2) and 37% on Sn. Under 40 cm⁻¹ the fit can be off by tens of cm⁻¹, and can hide a weak instability. A mode can be low because its atoms are heavy, so these shares needn't show which atom is held most loosely.", "A separate calculation of its harmonic spectrum, by frozen waves, found no imaginary mode at its own wavevectors."]}, "run_times": {"this_property": ["Drawing of randomly displaced supercells: 1 s on 4 vCPUs (Intel Xeon).", "r²SCAN+rVV10 single point, 158 runs: from 8 s (24 atoms, 18 k-points) to 33 s (24 atoms, 3×3×3 k-mesh) on 16 vCPUs, summing to 41 min.", "r²SCAN+rVV10 single point, 2 runs (18 atoms, 18 k-points): 25 to 26 s each on 4 vCPUs (AMD EPYC).", "r²SCAN DFPT permittivity and Born charges with their ground state (6 atoms, 135 k-points, 540-point k-mesh for the density and further k-points of its own for the field's response): 52 s on 16 vCPUs (AMD EPYC).", "phono3py and FourPhonon, phonon Boltzmann transport with three-phonon scattering and randomly sampled four-phonon processes, after a fit of force constants to given forces (6 atoms, 2,210 three-phonon q-points): 6.1 min on 16 vCPUs (AMD EPYC).", "Together these used 13 vCPU-hours."]}}